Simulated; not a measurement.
{"formula": "Ca2Pt4Zn3Al", "space_group": "P-4m2", "property": "Bader charges", "method": {"name": "r²SCAN, with Bader's analysis of the density", "program": "our DFT code", "known_error": "In our tests on over 100 crystals, our DFT code's and VASP's mean charges of an element differed by 0.01 e in the median, and by about 0.3 e at most, in perchlorates, where our DFT code's match a calculation with all the electrons."}, "notes": ["Sites are numbered by element in the order of the structure's list, and are given only where an element's atoms differ by 0.05 e or more.", "A Bader charge is not an oxidation state: in a salt it's usually smaller, and in an alloy it also counts how the atoms share the space.", "Our own script averages the atoms' charges, and gives any maximum of the density on a bond between two like atoms of a non-metal or metalloid to those atoms.", "Electrons between the atoms, as in an electride, count as an atom's unless the density has a maximum there.", "The values leave out spin–orbit coupling."], "values": {"mean_charges_e": {"Ca": 1.47, "Pt": -1.45, "Zn": 0.33, "Al": 1.87}, "charges_of_unlike_sites_e": {"Pt1": -0.85, "Pt2": -0.85, "Pt3": -2.04, "Zn1": 0.39, "Zn2": 0.29}, "mean_basin_volumes_Å3": {"Ca": 13.6, "Pt": 27.0, "Zn": 13.8, "Al": 7.6}}, "structure": {"cell": {"a": 4.158, "c": 10.65}, "sites": [["Ca", "2g", 0, 0.5, 0.2377], ["Pt", "1a", 0, 0, 0], ["Pt", "1b", 0.5, 0.5, 0], ["Pt", "2g", 0, 0.5, 0.633], ["Zn", "1c", 0.5, 0.5, 0.5], ["Zn", "2g", 0, 0.5, 0.8659], ["Al", "1d", 0, 0, 0.5]], "relaxed_in": "r²SCAN", "starting_structure": "a calculated one from the Alexandria database"}, "ground_state": {"method": "r²SCAN", "program": "our DFT code", "energy_above_hull_meV_per_atom": 45, "magnetic_order": "none"}, "run_times": {"this_property": ["Our DFT code, r²SCAN single point with Bader charges (10 atoms, 486 k-points): 43 s on 4 vCPUs (AMD EPYC)."]}}